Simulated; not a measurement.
{"formula": "MgOsF6", "space_group": "R-3", "property": "magnetic ground state among collinear orders", "method": {"name": "r²SCAN", "program": "dft", "known_error": "On insulators without a U in our tests, it told rightly whether a magnet has a net moment or is an antiferromagnet in 124 of 135, missed measured ordered moments by 0.4 μB on average, and gave an order to 9 of 22 that really have none. Its competing phases and elements may have used any of our builds. Put on one zero, their energies agreed within 0.13 meV per atom in nine of ten, but about one magnetic run in fifty ended in another state."}, "notes": ["The moments are spins alone, and a site's is that within a sphere whose radius is about 0.4 of its atom's shortest bond. That holds only a third to three quarters of a 4d or 5d ion's spin.", "The values with spin–orbit coupling rest on a further run, with no atom moved and the spins started along c. All the others leave it out.", "The magnetic orders were compared without spin–orbit coupling, which is strong on Os, and can change which is lowest."], "caution": "Some of these results are doubtful; see the notes after them.", "structure": {"cell": {"a": 5.058, "c": 13.794}, "sites": [["Mg", "3a", 0, 0, 0], ["Os", "3b", 0, 0, 0.5], ["F", "18f", 0.0051, 0.3766, 0.2499]], "relaxed_in": "r²SCAN", "starting_structure": "a calculated one, made by putting other elements into a structure from the Materials Project or the Crystallography Open Database and relaxing it with the learned potential PET-OMat"}, "values": {"magnetic_order": "ferromagnetic", "kind_of_order_is_decided_in_this_method": false, "net_moment_μB_per_formula_unit": 2.0, "magnetisation_T": 0.23, "site_moments_μB": {"Os": 1.03, "F": [0.07, 0.04]}, "with_spin_orbit": {"sizes_of_spin_moments_μB": {"Os": 0.96}, "net_spin_moment_μB_per_formula_unit": 1.88}, "without_it_on_the_same_k_points": {"sizes_of_spin_moments_μB": {"Os": 1.03}, "net_spin_moment_μB_per_formula_unit": 2.0}, "list_of_orders_from_another_structure_or_filling": [{"order": "spins opposed in all of the Os–Os pairs at 5.03 Å, none at 5.41 Å and all at 5.44 Å", "energy_meV_per_magnetic_atom": -0.2}, {"order": "spins opposed in half of the Os–Os pairs at 5.03 Å, none at 5.41 Å and none at 5.44 Å", "energy_meV_per_magnetic_atom": -0.2}, {"order": "parallel spins", "energy_meV_per_magnetic_atom": 0}, {"order": "spins opposed in half of the Os–Os pairs at 5.03 Å, all at 5.41 Å and none at 5.44 Å", "energy_meV_per_magnetic_atom": 0.0}]}, "ground_state": {"method": "r²SCAN", "program": "dft", "energy_above_hull_meV_per_atom": 0}, "notes_on_the_results": {"notes": ["By their coarse meshes of k-points, the list's energies can be several meV off.", "The runs in the list of orders had another structure, spin state or filling of the orbitals than the ground state, so their energies don't measure the coupling of its spins.", "The lowest orders that were compared lie within 1 meV per magnetic atom of each other, so in this method the crystal would order only below about 10 K, if at all, unless other pairs of spins couple more strongly.", "The magnetic order is undecided, since the lowest states are too close to rank with confidence. One of them has opposed spins and no net moment, and the values are for another.", "No state is clearly lower than this one, of those found from 15 collinear starts. The list's distances and energies, per Os, are from rougher runs with fewer k-points, on one structure close to the final one. With the two compared states relaxed and with the full k-points, the best other state lies 0.2 meV per Os lower. That is so slight that parallel spins are shown by convention. In the rougher runs, an opposed order at 0.0 meV per Os has a gap in r²SCAN that is 0.12 eV wider than parallel spins'. The list leaves out further states, from +0.1 up.", "Parallel spins gain 171 meV per Os on leaving the crystal's symmetry, under which the electrons share a degenerate level's orbitals equally. That comes from filling some of those orbitals rather than others, together with the distortion, and mostly from the filling if the atoms hardly move.", "A distortion to a lower symmetry strains the crystal by up to 1.2% and shifts atoms by up to 0.03 Å, which is averaged out in the structure that is given. Before that averaging, Os has 6 F (4 at 1.94 and 2 at 1.97 Å).", "Without a U, the gap in r²SCAN of a compound with moments on an open d shell can be several times too narrow.", "By the formula's charges, its Os has four 5d electrons, and in an octahedron spin–orbit coupling usually leaves such an ion with no moment (J = 0). So the real crystal may well have no moments on Os, and no order of them. In our tests K₂OsBr₆ and Ba₂YIrO₆ kept their moments even with the coupling, though both are really non-magnetic (Warzanowski et al., doi:10.1103/PhysRevB.108.125120, 2023; and Hammerath et al., arXiv:1707.06027, 2017)."]}}